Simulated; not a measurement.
{"formula": "CsLi2CeCl6", "space_group": "R-3", "property": "magnetic ground state among collinear orders", "method": {"name": "r²SCAN+U (U = 1 eV on Ce)", "program": "dft", "known_error": "On oxides and halides of Ce and uranium we have tested it on only two measured magnets, which are too few to give its error."}, "notes": ["The moments are spins alone, and a site's is that within a sphere whose radius is about 0.4 of its atom's shortest bond.", "The electrons with a U may settle in several states, and this is the lowest that a search found in this cell. The moment on Ce is the spin alone, without the orbital moment, which opposes the spin and is usually larger.", "In our tests on UO₂, CeO₂ and CeF₃, the gap in r²SCAN+U was about 1 to 3 eV too narrow (against the measured gaps in Chen and Kaltsoyannis, J. Phys. Chem. C 126, 11426, 2022; Lukens et al., Chemical Science, 2023; and Itoh et al., Journal of Luminescence, 2009)."], "caution": "Some of these results are doubtful; see the notes after them.", "values": {"magnetic_order": "ferromagnetic", "kind_of_order_is_decided_in_this_method": false, "net_moment_μB_per_formula_unit": 1.0, "magnetisation_T": 0.036, "site_moments_μB": {"Ce": 0.99}}, "structure": {"cell": {"a": 6.733, "c": 24.96}, "sites": [["Cs", "3a", 0, 0, 0], ["Li", "6c", 0, 0, 0.1717], ["Ce", "3b", 0, 0, 0.5], ["Cl", "18f", 0.0012, 0.3503, 0.442]], "relaxed_in": "r²SCAN+U (U = 1 eV on Ce)", "starting_structure": "a calculated one from the Alexandria database"}, "ground_state": {"method": "r²SCAN+U", "program": "dft", "energy_above_hull_meV_per_atom": 41}, "notes_on_the_results": {"notes": ["The lowest orders that were compared lie within 1 meV per magnetic atom of each other, so in this method the crystal would order only below about 10 K, if at all, unless other pairs of spins couple more strongly.", "The magnetic order is undecided, since the lowest states are too close to rank with confidence. One of them has opposed spins and no net moment, and the values are for another.", "This is the lowest state found from five collinear starts. With the full k-points, and relaxed only where that promised a gain, the best other state, in which the share of Ce–Ce pairs that are opposed is none at 6.73 Å and all at 9.18 Å, lies within 0.1 meV per Ce of it."]}}